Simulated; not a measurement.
{"formula": "Ca4RhAu", "space_group": "P4/mmm", "property": "Mössbauer parameters", "of": {"nucleus": "197Au"}, "method": {"name": "r²SCAN", "program": "dft", "known_error": "Those of linear gold(I) were 11 to 38% too small, and those of square-planar gold(III) up to 1.9 mm/s off, most of all where the measured one is near zero."}, "notes": ["Spin–orbit coupling is left out, which can move the gradients at and beside Au. In our tests it moved some heavy elements' by next to nothing, and Bi's in Bi₂Se₃ by over half.", "The line was fitted to shifts from −1.47 to +2.45 mm/s, so one outside that range may be further off."], "values": {"sites": {"Au": {"isomer_shift_mm_per_s": null, "quadrupole_splitting_mm_per_s": -0.21, "Vzz_1e21_V_per_m2": -1.96, "asymmetry": 0, "Vzz_axis": "along c"}}}, "structure": {"cell": {"a": 4.943, "c": 7.069}, "sites": [["Ca", "4i", 0, 0.5, 0.2369], ["Rh", "1a", 0, 0, 0], ["Au", "1d", 0.5, 0.5, 0.5]], "relaxed_in": "r²SCAN", "starting_structure": "a calculated one from the Alexandria database"}, "ground_state": {"method": "r²SCAN", "program": "dft", "energy_above_hull_meV_per_atom": 67, "magnetic_order": "none"}, "notes_on_the_results": {"notes": ["The parameters are for atoms at rest. Velocities are for the γ ray of 77.3 keV. The splitting has the sign of eQVzz, for the ground level's tabulated quadrupole moment Q of +547 mb (Stone, IAEA, INDC(NDS)-0833, 2021).", "At Au the isomer shift comes out as +7.77 mm/s.", "By Löwdin's projections in the DFT code, Au's d orbitals hold 9.70 electrons, and dxy + dx²−y² − (dxz + dyz)/2 − dz² is +0.01, with z along the axis of Vzz. These counts move charge from anions to cations, so they compare only between sites with like neighbours, and to about 0.03 electron. A positive imbalance makes Vzz more positive, but uneven p orbitals, which aren't counted, often outweigh it.", "The isomer shift is against a source in Pt, from the density at the nucleus by a straight line that is fitted to the measured shifts of 12 sites. It misses those by nearly a fifth of their range, so the shift isn't given as a value.", "The remaining notes are on the crystal's structure and ground state.", "The crystal lies 67 meV per atom above another structure of this formula, one from Alexandria in space group C2/c."]}, "run_times": {"this_property": ["r²SCAN single point with electric field gradients (6 atoms, 2,268 k-points): 64 s on 4 vCPUs (Intel Xeon).", "r²SCAN single point with electric field gradients on a coarser k-mesh as a check (6 atoms, 1,134 k-points): 22 s on 4 vCPUs (Intel Xeon).", "r²SCAN single point (6 atoms, 490 k-points): 26 s on 4 vCPUs (Intel Xeon).", "Together these used 7.5 vCPU-minutes."]}}